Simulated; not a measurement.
{"film": "amorphous In–Ga–Zn oxide (In:Ga:Zn = 2:3:1)", "defect": "one added H", "method": "Plane-wave PAW DFT in VASP 6.6.1, with the potentials In_d, Ga_d_GW, Zn, O and H, at 450 eV, in a periodic amorphous cell of about 72 metal atoms, made self-consistent at the one k-point (¼, ¼, ¼). Each run begins with a rough one in PBEsol, which in a charged cell gives a BRMIX warning, as it starts from neutral atoms. Every run is a single point at a structure that r²SCAN relaxed in our DFT code, in a cell that a learned potential had quenched. A defect's structure is a minimum from a search about one site. It needn't be the lowest there, nor its charge the stable one. The cell has one defect for about 100 O, and a uniform background cancels any charge. Its O are matched to the perfect film's by the least movement, which also names any vacant site, and a distance from the defect is from the nearest of that site and its H. The O K edge is the absorption of X-rays by one O's 1s electron, in the dipole approximation, as the mean of three polarisations. The cell is made self-consistent, without spin, with a whole 1s electron or half of one taken from that O and from the cell, in the meta-GGA r²SCAN or LAK. With that density held, the empty levels are found at four special k-points. A line's energy is its level, plus the cost in total energy of the whole hole in the same functional, plus one constant for each method, which puts crystalline ZnO's highest peak at 537.6 eV, the median of seven published spectra, which span 1.1 eV. Lines are Gaussians, 1 eV wide at half height, and there are no vibrations or excitations of a second electron. Everything is for 528 to 548 eV. The edge is where the cross-section first reaches 0.25 Mb, the mean energy is weighted by it, and a peak is a maximum that stands out by 3% of the highest. An initial-state shift is the depth of r²SCAN's 1s level with no hole, less the mean in the perfect cell. For that, the levels of the half of the atoms that lie furthest from the defect are aligned with the perfect cell's. The O is the hydroxyl's, or at a vacancy the one within 4 Å whose level the vacancy changes most, up or down. It's compared with the O at the same site of the perfect film. A film's spectrum would be the mean over all its O. The initial-state shifts aren't corrected for the charged defect's periodic images or background. In, Ga and Zn count as bonded to O within 2.65, 2.35 and 2.5 Å, and to H within 2.45, 2.2 and 2.25, and H to O within 1.3.", "film's_making": "The film is modelled by 8 cubic, periodic and stoichiometric cells of 174 atoms, with no surface and no hydrogen of their own. A learned potential cooled each from a melt, at 10 K/ps from 1,900 to 700 K, at no pressure. r²SCAN relaxed the cells to zero pressure, though a cube keeps a shear stress of about 1 GPa, and aged them: it put a vacancy (neutral, and +2) or a proton at each O, or a hydride beside each metal atom, relaxed, undid that and relaxed again, and kept any form that was over 0.04 eV lower with no O–O or metal–metal bond. A wider search can still find lower ones. A sputtered or ALD film isn't made so, and its structure may differ.", "known_errors": "At three sites in r²SCAN with a whole hole, a 3×3×3 mesh in place of the four k-points changed the cross-section by 1% on average, and moved the edge and peaks by at most 0.1 eV, though a faint peak can come or go. No larger cell was tried, and no second code has repeated a spectrum.", "lab_check": "Six measured peaks of crystalline β-Ga₂O₃, In₂O₃ and Mg(OH)₂ were compared with our nearest ones. On the scale that we had fixed beforehand, from the highest peaks of ZnO and MgO, r²SCAN's with a whole hole were 1.0 eV off on average, or 30% of the peaks' spacing, which misses our bar of 15%. That matched different peaks of MgO, so after seeing the spectra we set the scale here on ZnO alone. On it the miss is 0.5 eV (15%) with a whole hole in either functional, which is no fresh test. Half a hole does as well on the oxides, but gives no separate first peak in the hydroxide. The heights weren't checked, and we found no measured spectrum of a film like these or of a defect.", "series": "O K edges: added H atoms in amorphous In–Ga–Zn oxide (In:Ga:Zn = 2:3:1)", "cell": {"name": "cell 2, site 132", "atoms_with_no_defect": "In24 Ga36 Zn12 O102", "side_Å": 12.98, "film's_density_g/cm³": 5.81}, "charge": "+1", "hydrogen_is": "a hydroxyl", "atoms_within_4_Å_of_the_defect_or_described_below,_by_their_numbers_in_this_cell,_xyz_in_Å": "H 174: 0.00 0.00 0.00; O 101: 0.09 0.82 -0.57; O 81: -0.55 -1.25 1.02; Ga 56: -0.70 0.47 -2.20; O 97: 2.53 -0.22 0.36; In 3: -0.41 2.50 0.77; O 134: 0.59 1.29 2.34; O 168: -2.13 1.24 1.37; O 132: -2.36 -0.18 -1.72; In 2: -1.08 -0.03 2.74; Zn 64: -3.01 -0.08 0.17; Ga 34: 2.28 0.70 1.93; Ga 51: 0.41 -2.63 1.73; O 162: 0.01 -0.81 -3.33; O 144: 1.63 -2.69 -1.42; Zn 71: -2.02 -2.91 0.20; O 150: 2.57 0.66 -2.52; In 4: 1.97 -1.29 -2.89; Ga 43: 3.57 0.60 -0.92; O 74: -0.35 2.01 -3.18; O 170: -1.30 3.54 -0.79; In 23: 3.22 -2.29 -0.08", "about_this_form": ["The film doesn't go back once this defect is undone, so its changes include a lasting rearrangement."], "O": "atom 101", "is": "a hydroxyl's O", "neighbours_(and_how_many_O_each_metal_has)": "Ga at 1.85 Å (4 O), In at 2.21 Å (6 O); H at 1.000 Å", "from_the_defect_Å": 1.0, "in_the_perfect_film": "Ga at 1.79 Å (4 O), In at 2.06 Å (6 O)", "moved_from_there_Å": 0.23, "initial-state_shift_in_r²SCAN_eV": 0.36, "of_which_the_change_from_the_perfect_film_eV": 1.46, "absorption_in_the_perfect_film": {"cross-section_in_Mb_at_every_0.5_eV_from_528_eV": {"r²SCAN, whole hole": "0.00 0.00 0.00 0.01 0.04 0.12 0.25 0.37 0.44 0.64 0.85 0.98 0.97 0.80 0.64 0.55 0.52 0.50 0.55 0.67 0.75 0.74 0.74 0.76 0.67 0.52 0.43 0.43 0.42 0.40 0.38 0.35 0.32 0.28 0.26 0.27 0.28 0.30 0.29 0.27 0.27", "r²SCAN, half a hole": "0.00 0.00 0.01 0.03 0.08 0.16 0.24 0.27 0.38 0.55 0.71 0.91 1.06 1.02 0.86 0.71 0.62 0.58 0.62 0.75 0.84 0.87 0.95 1.02 0.87 0.69 0.62 0.56 0.51 0.50 0.48 0.44 0.39 0.33 0.31 0.31 0.34 0.34 0.31 0.29 0.31", "LAK, whole hole": "0.00 0.00 0.00 0.01 0.05 0.14 0.26 0.35 0.43 0.66 0.87 0.98 0.97 0.81 0.63 0.52 0.49 0.48 0.55 0.65 0.71 0.69 0.71 0.73 0.66 0.51 0.42 0.43 0.42 0.39 0.36 0.34 0.31 0.28 0.26 0.26 0.28 0.29 0.27 0.25 0.26"}, "peaks_in_eV_(and_Mb)": {"r²SCAN, whole hole": "533.7 (1.00), 539.4 (0.76), 546.7 (0.30)", "r²SCAN, half a hole": "534.1 (1.07), 539.4 (1.02)", "LAK, whole hole": "533.7 (1.00), 539.4 (0.73), 546.5 (0.29)"}, "edge_eV": {"r²SCAN, whole hole": 530.99, "r²SCAN, half a hole": 531.17, "LAK, whole hole": 530.97}, "mean_energy_eV": {"r²SCAN, whole hole": 538.06, "r²SCAN, half a hole": 538.36, "LAK, whole hole": 537.99}}, "absorption_with_the_defect": {"cross-section_in_Mb_at_every_0.5_eV_from_528_eV": {"r²SCAN, whole hole": "0.00 0.00 0.00 0.00 0.00 0.00 0.00 0.00 0.02 0.06 0.17 0.30 0.40 0.58 0.71 0.80 0.80 0.67 0.70 0.99 1.25 1.29 1.25 1.26 1.05 0.81 0.69 0.60 0.53 0.50 0.52 0.55 0.52 0.44 0.39 0.37 0.36 0.32 0.30 0.30 0.28", "r²SCAN, half a hole": "0.00 0.00 0.00 0.00 0.00 0.00 0.00 0.01 0.04 0.10 0.17 0.23 0.33 0.44 0.55 0.69 0.76 0.74 0.66 0.63 0.67 0.80 0.95 1.19 1.40 1.45 1.31 1.05 0.89 0.79 0.76 0.73 0.65 0.58 0.55 0.54 0.49 0.42 0.39 0.36 0.33", "LAK, whole hole": "0.00 0.00 0.00 0.00 0.00 0.00 0.00 0.00 0.02 0.06 0.15 0.27 0.37 0.56 0.72 0.80 0.82 0.70 0.70 0.96 1.26 1.28 1.18 1.17 1.02 0.81 0.69 0.60 0.53 0.51 0.53 0.56 0.52 0.43 0.37 0.35 0.35 0.32 0.30 0.30 0.28"}, "peaks_in_eV_(and_Mb)": {"r²SCAN, whole hole": "535.7 (0.82), 538.3 (1.29), 543.6 (0.55)", "r²SCAN, half a hole": "536.1 (0.76), 540.4 (1.45)", "LAK, whole hole": "535.8 (0.84), 538.2 (1.30), 543.5 (0.56)"}, "edge_eV": {"r²SCAN, whole hole": 533.31, "r²SCAN, half a hole": 533.64, "LAK, whole hole": 533.4}, "mean_energy_eV": {"r²SCAN, whole hole": 539.64, "r²SCAN, half a hole": 540.39, "LAK, whole hole": 539.64}}, "change_from_the_perfect_film_eV": {"edge": {"r²SCAN, whole hole": 2.31, "r²SCAN, half a hole": 2.46, "LAK, whole hole": 2.43}, "mean energy": {"r²SCAN, whole hole": 1.58, "r²SCAN, half a hole": 2.03, "LAK, whole hole": 1.65}}, "run_times": ["r²SCAN ground state, with core levels and field gradients, in VASP, 2 runs (174 to 175 atoms): 697 to 900 s each on 16 vCPUs (AMD EPYC).", "r²SCAN single point with a core hole, and its absorption at that density, in VASP, 2 runs (174 to 175 atoms): 1,656 to 2,018 s each on 16 vCPUs (AMD EPYC).", "r²SCAN single point with half a core hole, and its absorption at that density, in VASP, 2 runs (174 to 175 atoms): 1,747 to 3,018 s each on 16 vCPUs (AMD EPYC, Intel Xeon).", "LAK single point with a core hole, and its absorption at that density, in VASP, 2 runs (174 to 175 atoms): 2,365 to 3,673 s each on 16 vCPUs (AMD EPYC, Intel Xeon).", "LAK ground state, with core levels and field gradients, in VASP, 2 runs (174 to 175 atoms): 578 to 854 s each on 16 vCPUs (AMD EPYC, Intel Xeon)."]}